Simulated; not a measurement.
{"formula": "Ba2CuSi2O7", "space_group": "C2/c", "property": "band gap", "method": {"name": "HSE06, without phonons or spin–orbit coupling", "program": "dft", "known_error": "In our tests on nine magnetic oxides of copper, HSE06's gap was always wider than the measured one, by 1.4 eV on average."}, "notes": ["Excitations within a partly filled d shell can absorb light far below this gap.", "Coordinates of k are in the reciprocal axes of the conventional cell.", "The remaining notes are on the crystal's structure and ground state.", "A real form can lie above another if it is made at high pressure or temperature. DFT can also misrank two forms, as r²SCAN puts rutile above anatase, and hcp Co above bcc.", "r²SCAN can choose the wrong magnetic order, or give one to a crystal that really has none."], "caution": "The crystal's structure or ground state is in some doubt; see the notes after the results.", "values": {"band_gap_eV": 3.92, "gap_type": "indirect", "valence_top_at": "zone-boundary point k = (0, 1, 0)", "conduction_bottom_at": "zone-boundary point k = (0, 0, 0.5)", "least_direct_gap_eV": 3.97, "least_direct_gap_at": "Γ", "sizes_of_the_largest_moments_within_atomic_spheres_μB": {"Cu": 0.77}}, "structure": {"cell": {"a": 8.64, "b": 10.428, "c": 8.48, "beta": 109.4}, "sites": [["Ba", "8f", 0.23, 0.0433, 0.4692], ["Cu", "4e", 0, 0.7419, 0.25], ["Si", "8f", 0.1155, 0.2679, 0.1421], ["O", "4e", 0, 0.3258, 0.25], ["O", "8f", 0.0494, 0.3432, 0.9648], ["O", "8f", 0.1006, 0.1147, 0.1317], ["O", "8f", 0.2026, 0.1807, 0.7486]], "relaxed_in": "r²SCAN", "starting_structure": "a calculated one from the Materials Project"}, "ground_state": {"method": "r²SCAN", "program": "dft", "energy_above_hull_meV_per_atom": 34, "band_gap_eV": 1.44, "magnetic_order": "antiferromagnetic"}, "notes_on_the_results": {"notes": ["The remaining notes are on the crystal's structure and ground state.", "Another structure of this formula, a measured one (COD 9014399) in space group P-42_1m, lies 10 meV per atom below the crystal."]}, "run_times": {"this_property": ["HSE06 single point with band energies (24 atoms, 3×3×3 k-mesh, bands at 2 k-points, spin-polarised): 4.3 min on 16 vCPUs (Intel Xeon)."]}}